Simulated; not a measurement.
{"subject": "Diffusion of one Co adatom on bare NiSi(010), in the setting Pnma, whose b is the shortest axis", "series": ["Adatoms on bare NiSi(010), in the setting Pnma, whose b is the shortest axis, in which the adatom changes", "Co adatoms on bare faces of compounds and semiconductors, in which the substrate changes"], "substrate": "The cell has Ni₄₀Si₄₀ and one adatom, in 10.18 × 11.09 Å at 90°, and is 22.1 Å high. The slab was cut from the bulk crystal, with 5 atomic layers. The lowest 2 are held at the bulk's places. Its lattice constants are r²SCAN+rVV10's. This five-layer slab takes a (1×2) distortion of up to 0.5 Å, which is calculated and not a measured one, and an adsorbate can change it. So a structure in which the slab's atoms have moved far can count some of that gain as binding. The clean slab was relaxed in each semilocal method, also from one random shake, which found nothing lower by over 0.02 eV.", "method": {"r²SCAN+rVV10": "Plane-wave PAW in the DFT code, with a cutoff of 510 eV (the middle of a smooth one), 3 × 3 k-points centred on Γ, Gaussian smearing of 0.15 eV extrapolated to zero, and a dipole correction. Spin is collinear, with a free moment. Each site and saddle is converged to 0.03 eV/Å on DFT's own forces, and each saddle's DFT curvature along its path is negative or nearly zero, unless a doubt says otherwise. Forces had an SCF tolerance of 1e-6 eV an atom, which is looser than the default. Each energy had the default, and the program's search for lower electronic states.", "rev-vdW-DF2": "Converged in the same way in the same cell, with a cutoff of 420 eV. r²SCAN+rVV10's points didn't give its barriers, so it had a search of its own, from those paths.", "RPBE": "Converged in the same way in the same cell, with a cutoff of 420 eV. r²SCAN+rVV10's points didn't give its barriers, so it had a search of its own, from those paths.", "search": "The learned potential PET-OMat-S v1.0.0, corrected to this case's 71 r²SCAN+rVV10 points, proposed the structures. From 25 unlike places it found 5 sites and traced 11 paths between sites. Exchange with the surface's atoms isn't covered. Every energy here is DFT's, but which sites a saddle joins, and the stability of each point in other directions, rest on that corrected potential.", "left_out": "The energies have no zero-point or thermal part, and no spin–orbit coupling. The cell is neutral, and the surface has no defects but those named."}, "known_errors": ["Against 87 measured barriers on flat faces, mostly of metals, r²SCAN+rVV10's median error is 26% (0.08 eV), more often too high than too low, which misses our mark of 20%. Between cases that share an adatom or a substrate and differ by over 0.1 eV, it has the right order in 169 of 186 pairs, with a mean error of 47% of the mean difference. The measurements have errors too, and those of different laboratories sometimes differ severalfold. Only 9 of them aren't on metals (Ge(001), Si(001), TiO2(110), graphene), and there the median error is 31% (0.09 eV), or 26% in PBEsol.", "Against 26 measured adsorption energies of metal atoms, nearly all on metals, r²SCAN+rVV10's median error is 26% (0.53 eV; always guessing the measured median gives 15%), and it binds too strongly in 21. That misses our mark of 10%.", "A harder search from other starts, begun on another potential, was made for 19 random cases of this sort (4 slower ones, on the less symmetric faces above all, had not ended, and may do worse). It changed 1 of 18 barriers by over 0.03 eV (+0.12 eV), and 3 more had a value in only one of the searches. Rearranged structures are only met by chance, and it met one over 0.1 eV below the usual search's lowest in 4 of those cases. In one its lowest site was 0.1 eV (3%) lower.", "Thicker or wider slabs of this sort weren't tried with an adatom."], "meanings": "An adsorption energy is from the clean slab and the free atom, and is negative where the atom binds. A barrier for hopping is the highest saddle on the lowest route that was found from the adatom's lowest site to a copy of it, less that site's energy. A structure counts as rearranged, and not as a site, if an atom of the slab has left its place, or if the adatom lies over 2 Å below where it would touch the slab from above (by covalent radii).", "doubts": ["Some of these results are doubtful; see the notes after them."], "energies_eV": {"barrier for hopping, in the easiest direction": {"r²SCAN+rVV10": 1.202, "rev-vdW-DF2": 1.478, "RPBE": 1.265}, "barrier for hopping, in any other direction": {"r²SCAN+rVV10": 1.983, "rev-vdW-DF2": 2.414, "RPBE": 2.175}, "adsorption energy": {"r²SCAN+rVV10": -5.031, "rev-vdW-DF2": -5.438, "RPBE": -4.625}}, "agreement_between_methods": ["The barrier for hopping spans 0.276 eV among these 3 methods, or 21% of their mean size.", "The adsorption energy spans 0.813 eV among these 3 methods, or 16% of their mean size.", "They agree on the sign of each energy that more than one of them gives."], "rates_per_second": {"about": "At 25, 100, 250 and 400 °C, for crossing one copy of that saddle from the site that its barrier counts from, by transition-state theory with no tunnelling or recrossing. Every method takes r²SCAN+rVV10's prefactors, which treat the adatom alone, on a held slab, as a quantum harmonic oscillator. The prefactors haven't been checked against measurements, and an error of 0.1 eV in a barrier changes a rate 49-fold at 25 °C and 5.6-fold at 400 °C.", "hopping, in the easiest direction": {"prefactor": "9.0e12, 8.8e12, 8.6e12, 8.6e12 (from vibrations of 5.9, 6.2 and 7.0 THz at the site, and 4.3 and 7.0 THz across the saddle)", "r²SCAN+rVV10": "4.3e-8, 5.1e-4, 2.3e1, 8.6e3", "rev-vdW-DF2": "9.3e-13, 9.6e-8, 5.0e-2, 7.4e1", "RPBE": "3.7e-9, 7.2e-5, 5.6e0, 2.9e3", "fastest_over_slowest": "4.6e4, 5.3e3, 4.6e2, 1.2e2"}, "hopping, in any other direction": {"prefactor": "9.0e12, 8.8e12, 8.6e12, 8.6e12 (assumed to be that for hopping in the easiest direction, so these rates may be tenfold off or more)", "r²SCAN+rVV10": "2.7e-21, 1.5e-14, 6.8e-7, 1.2e-2", "rev-vdW-DF2": "1.4e-28, 2.2e-20, 4.8e-11, 7.2e-6", "RPBE": "1.5e-24, 3.7e-17, 9.6e-9, 4.5e-4", "fastest_over_slowest": "1.9e7, 6.6e5, 1.4e4, 1.7e3"}}, "routes_in_r²SCAN+rVV10": {"barrier for hopping, in the easiest direction": "On the corrected potential the route has 2 moves, of 3.1 and 3.1 Å, and advances by (5.1, 0.0) Å.", "barrier for hopping, in any other direction": "On the corrected potential the route has 8 moves, of 3.1, 2.4, 2.5, 2.4, 3.1, 2.4, 2.5 and 2.4 Å, and advances by (0.0, -11.1) Å."}, "sites_and_saddles_in_r²SCAN+rVV10": {"lowest site": {"nearest_neighbours_A": "1 Si at 2.23, 1 Si at 2.24, 1 Si at 2.26, 1 Ni at 2.43, 1 Ni at 2.52, 1 Ni at 2.61, 1 Si at 2.64", "height_over_the_clean_slab's_outermost_atom_A": 0.43, "most_displaced_atom_of_the_slab": "Ni, by 0.34 Å", "adatom's_Bader_charge_e": -0.24, "adatom's_Hirshfeld_moment_muB": 1.12, "cell's_moment_muB": 0.95, "change_in_the_work_function_eV": 0.08, "atoms_around_the_adatom_A": "Co 0.00 0.00 0.00; Si -2.18 0.28 -0.33; Si 0.36 -2.18 -0.32; Si -0.22 1.09 -1.97; Ni 1.14 2.13 -0.26; Ni 1.29 -0.68 -2.06; Ni -1.23 -1.23 -1.95; Si 2.58 0.41 -0.40; Ni -1.29 2.47 -0.49; Ni -1.38 -3.62 -0.49; Si 2.15 -2.85 -1.94; Si 2.12 2.84 -2.10; Si 0.34 -1.82 -3.74; Ni 1.22 1.46 -3.74"}, "saddle of the hop in the easiest direction": {"energy_over_the_lowest_site_eV": 1.202, "nearest_neighbours_A": "1 Si at 2.19, 1 Si at 2.23, 1 Ni at 2.70", "height_over_the_clean_slab's_outermost_atom_A": 1.21, "most_displaced_atom_of_the_slab": "Si, by 0.23 Å", "adatom's_Bader_charge_e": 0.0, "adatom's_Hirshfeld_moment_muB": 1.93, "cell's_moment_muB": 1.96, "change_in_the_work_function_eV": -0.14, "adatom's_rough_share_of_the_motion_along_the_path": 0.95, "atoms_around_the_adatom_A": "Co 0.00 0.00 0.00; Si 1.35 1.37 -1.06; Si -1.39 -1.38 -1.06; Ni -0.37 0.24 -2.67; Ni -0.48 2.66 -1.20; Si 0.46 -1.96 -2.67; Ni 2.14 -0.35 -2.60; Ni 2.00 -2.81 -1.28; Si -1.97 1.85 -2.68; Ni -0.49 -3.61 -1.31; Ni -2.93 -0.37 -2.63; Si 3.73 -1.43 -1.24"}, "saddle of the hop in another direction": {"energy_over_the_lowest_site_eV": 1.983, "nearest_neighbours_A": "1 Si at 2.18, 1 Ni at 2.29, 1 Ni at 2.56", "height_over_the_clean_slab's_outermost_atom_A": 1.69, "most_displaced_atom_of_the_slab": "Si, by 0.50 Å", "adatom's_Bader_charge_e": 0.04, "adatom's_Hirshfeld_moment_muB": 1.93, "cell's_moment_muB": 1.9, "change_in_the_work_function_eV": -0.38, "adatom's_rough_share_of_the_motion_along_the_path": 0.36, "atoms_around_the_adatom_A": "Co 0.00 0.00 0.00; Si -0.44 -1.51 -1.50; Ni 0.65 1.31 -1.77; Ni -1.91 0.29 -1.67; Si 1.46 -0.53 -3.07; Ni 3.06 0.34 -1.76; Si -0.96 1.30 -3.37; Si 2.49 2.61 -1.72; Si -0.14 3.64 -1.73; Si -2.69 2.52 -1.72"}, "other site 1": {"energy_over_the_lowest_site_eV": 1.895, "nearest_neighbours_A": "1 Si at 2.27, 1 Ni at 2.33, 1 Ni at 2.39", "height_over_the_clean_slab's_outermost_atom_A": 1.81, "most_displaced_atom_of_the_slab": "Ni, by 0.11 Å", "adatom's_Bader_charge_e": 0.13, "adatom's_Hirshfeld_moment_muB": 2.03, "cell's_moment_muB": 2.11, "change_in_the_work_function_eV": -0.47, "atoms_around_the_adatom_A": "Co 0.00 0.00 0.00; Si 0.14 -1.45 -1.75; Ni 1.08 0.88 -1.86; Ni -1.57 0.02 -1.81; Si -0.53 1.00 -3.50; Si -2.29 2.25 -1.84; Si 0.31 3.35 -1.82; Si 2.00 -0.81 -3.27; Ni 3.54 0.04 -1.86; Si 2.90 2.28 -1.84"}, "other site 2": {"energy_over_the_lowest_site_eV": 1.897, "nearest_neighbours_A": "1 Si at 2.28, 1 Ni at 2.33, 1 Ni at 2.39", "height_over_the_clean_slab's_outermost_atom_A": 1.82, "most_displaced_atom_of_the_slab": "Ni, by 0.85 Å", "adatom's_Bader_charge_e": 0.13, "adatom's_Hirshfeld_moment_muB": 2.03, "cell's_moment_muB": 2.11, "change_in_the_work_function_eV": -0.47, "atoms_around_the_adatom_A": "Co 0.00 0.00 0.00; Si 0.14 1.44 -1.76; Ni 1.08 -0.88 -1.87; Ni -1.56 -0.03 -1.81; Si -0.53 -1.00 -3.51; Si -2.29 -2.26 -1.84; Si 0.31 -3.36 -1.83; Si 2.00 0.80 -3.28; Ni 3.54 -0.04 -1.87; Si 2.90 -2.28 -1.85"}}, "in_the_other_searches": {"rev-vdW-DF2": {"lowest site": {"nearest_neighbours_A": "2 Si at 2.22, 1 Si at 2.23, 1 Ni at 2.42, 1 Ni at 2.52, 1 Si at 2.53, 1 Ni at 2.61, 1 Ni at 2.78", "size_of_the_adatom's_moment_muB": 0.0}, "saddle of the easiest hop": {"nearest_neighbours_A": "2 Si at 2.16", "size_of_the_adatom's_moment_muB": 1.31}}, "RPBE": {"lowest site": {"nearest_neighbours_A": "1 Si at 2.24, 1 Si at 2.25, 1 Si at 2.26, 1 Ni at 2.45, 1 Ni at 2.53, 1 Si at 2.57, 1 Ni at 2.64", "size_of_the_adatom's_moment_muB": 0.23}, "saddle of the easiest hop": {"nearest_neighbours_A": "1 Si at 2.21, 1 Si at 2.23, 1 Ni at 2.75", "size_of_the_adatom's_moment_muB": 1.71}}}, "clean_surface": {"work_function_eV": {"r²SCAN+rVV10": 4.83, "rev-vdW-DF2": 4.97, "RPBE": 4.65}, "top_layer's_d_band_centre_from_the_Fermi_level_eV": {"r²SCAN+rVV10": {"Ni": -1.93}}}, "free_atom": {"moment_muB": {"r²SCAN+rVV10": 3.0, "rev-vdW-DF2": 3.0, "RPBE": 3.0}}, "notes_on_the_results": {"doubts": ["At the other site 2 an atom far from the adatom has moved by 0.8 Å, so its energy probably depends on the cell's size.", "The methods give the adatom unlike spins at its lowest site, with 1.1 μB in r²SCAN+rVV10, 0.0 μB in rev-vdW-DF2 and 0.2 μB in RPBE."]}, "run_times": ["r²SCAN+rVV10 relaxation of a clean slab (80 atoms): 416 s on 16 vCPUs (AMD EPYC).", "search for sites and paths on the learned potential PET-OMat-S v1.0.0 (81 atoms): 763 s on 8 vCPUs (AMD EPYC).", "r²SCAN+rVV10 single points that steer the search in the DFT code, 21 runs (81 atoms): 198 to 734 s each on 16 vCPUs (AMD EPYC, AMD EPYC 9755, Intel Xeon, Intel Xeon 6975P-C, Intel Xeon Platinum 8488C).", "search for sites and paths on the learned potential PET-OMat-S v1.0.0, corrected to the DFT points so far, 12 runs (81 atoms): 365 to 1,155 s each on 8 vCPUs (AMD EPYC, Intel Xeon).", "r²SCAN+rVV10 points that settle a minimum, and its search for lower states, in the DFT code, 4 runs (81 atoms): 373 to 2,558 s each on 16 vCPUs (AMD EPYC, Intel Xeon).", "r²SCAN+rVV10 points that settle a saddle, and its search for lower states, in the DFT code, 6 runs (81 atoms): 633 to 1,641 s each on 16 vCPUs (AMD EPYC, Intel Xeon, Intel Xeon 6975P-C).", "r²SCAN+rVV10 single point of a clean slab, with the search for lower states, in the DFT code (80 atoms): 361 s on 16 vCPUs (AMD EPYC).", "r²SCAN+rVV10 states of a free atom in the DFT code (1 atoms): 152 s on 8 vCPUs (AMD EPYC).", "r²SCAN+rVV10 single points for the adatom's vibrations in the DFT code, 2 runs (81 atoms): 685 to 3,257 s each on 16 vCPUs (Intel Xeon, Intel Xeon 6975P-C).", "rev-vdW-DF2 relaxation of a clean slab, 2 runs (80 atoms): 69 to 359 s each on 16 vCPUs (AMD EPYC).", "rev-vdW-DF2 single point of a clean slab, with the search for lower states, in the DFT code (80 atoms): 268 s on 16 vCPUs (AMD EPYC).", "rev-vdW-DF2 states of a free atom in the DFT code (1 atoms): 109 s on 8 vCPUs (AMD EPYC).", "rev-vdW-DF2 points that settle a saddle, and its search for lower states, in the DFT code, 4 runs (81 atoms): 471 to 991 s each on 16 vCPUs (AMD EPYC, Intel Xeon).", "rev-vdW-DF2 points that settle a minimum, and its search for lower states, in the DFT code, 2 runs (81 atoms): 577 to 606 s each on 16 vCPUs (AMD EPYC, Intel Xeon 6975P-C).", "rev-vdW-DF2 single points that steer the search in the DFT code, 6 runs (81 atoms): 81 to 239 s each on 16 vCPUs (AMD EPYC, Intel Xeon).", "RPBE relaxation of a clean slab, 2 runs (80 atoms): 72 to 284 s each on 16 vCPUs (AMD EPYC).", "RPBE single point of a clean slab, with the search for lower states, in the DFT code (80 atoms): 242 s on 16 vCPUs (AMD EPYC).", "RPBE states of a free atom in the DFT code (1 atoms): 30 s on 8 vCPUs (AMD EPYC).", "RPBE points that settle a saddle, and its search for lower states, in the DFT code, 5 runs (81 atoms): 387 to 1,116 s each on 16 vCPUs (AMD EPYC, Intel Xeon).", "RPBE points that settle a minimum, and its search for lower states, in the DFT code, 2 runs (81 atoms): 458 to 533 s each on 16 vCPUs (AMD EPYC 9755, Intel Xeon 6975P-C).", "RPBE single points that steer the search in the DFT code, 8 runs (81 atoms): 56 to 350 s each on 16 vCPUs (AMD EPYC, AMD EPYC 9755, Intel Xeon, Intel Xeon 6975P-C, Intel Xeon Platinum 8488C)."]}